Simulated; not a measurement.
{"formula": "MnIn2O5", "space_group": "Pnma", "property": "electric field gradients and quadrupole couplings", "method": {"name": "r²SCAN+U (U = 1.7 eV on Mn)", "program": "dft", "known_error": "In our tests on 74 crystals, none a known magnet or with a U, 83 quadrupole couplings lay typically 10% from the measured ones, but small ones can be far off, and in four salts with nearly degenerate d orbitals Fe's Mössbauer splittings were mostly 1.6 to 3 times too large."}, "notes": ["The gradients are for atoms at rest. Vzz is the tensor's principal value of largest size. A coupling is the size of eQVzz/h, for the isotope's tabulated quadrupole moment Q (Stone, IAEA, INDC(NDS)-0833, 2021). A site's number counts its element's sites in the structure's order.", "Spin–orbit coupling is left out, which can move the gradients at and beside In. In our tests it moved some heavy elements' by next to nothing, and Bi's in Bi₂Se₃ by over half.", "The gradients are those of the magnetic state, whose order, uneven filling of the orbitals or slight distortion can give a site a gradient or an asymmetry that the structure's symmetry forbids. Where it makes a site's atoms differ, the largest is given. An NQR line leaves out the hyperfine field of that order, which would split it.", "The remaining notes are on the crystal's structure and ground state.", "In our tests on oxides, the gap in r²SCAN with a U missed measured ones by 0.5 eV on average, and was about as often too wide as too narrow.", "r²SCAN+U can choose the wrong magnetic order, or give one to a crystal that really has none."], "caution": "Some of these results are doubtful; see the notes after them.", "structure": {"cell": {"a": 7.084, "b": 3.539, "c": 14.528}, "sites": [["Mn", "4c", 0.0968, 0.25, 0.0712], ["In", "4c", 0.0991, 0.25, 0.4165], ["In", "4c", 0.177, 0.25, 0.7562], ["O", "4c", 0.238, 0.25, 0.1757], ["O", "4c", 0.3379, 0.25, 0.0043], ["O", "4c", 0.3751, 0.25, 0.3509], ["O", "4c", 0.432, 0.25, 0.5452], ["O", "4c", 0.4383, 0.25, 0.8264]], "relaxed_in": "r²SCAN+U (U = 1.7 eV on Mn)", "starting_structure": "a calculated one from the Alexandria database"}, "values": {"sites": {"Mn": {"Vzz_1e21_V_per_m2": -4.1, "asymmetry": 0.11, "isotope": "55Mn", "quadrupole_coupling_size_MHz": 32.7, "highest_NQR_line_MHz": 9.79}, "In1": {"Vzz_1e21_V_per_m2": 10.6, "asymmetry": 0.13, "Vzz_axis": "at 75° to its shortest bond (to O)", "isotope": "115In", "quadrupole_coupling_size_MHz": 197, "highest_NQR_line_MHz": 32.8}, "In2": {"Vzz_1e21_V_per_m2": 12.8, "asymmetry": 0.99, "isotope": "115In", "quadrupole_coupling_size_MHz": 239, "highest_NQR_line_MHz": 36.5}, "O1": {"Vzz_1e21_V_per_m2": -9.32, "asymmetry": 0.73, "isotope": "17O", "quadrupole_coupling_size_MHz": 5.77, "highest_NQR_line_MHz": 1.6}, "O2": {"Vzz_1e21_V_per_m2": 4.32, "asymmetry": 0.48, "isotope": "17O", "quadrupole_coupling_size_MHz": 2.67, "highest_NQR_line_MHz": 0.769}, "O3": {"Vzz_1e21_V_per_m2": 4.27, "asymmetry": 0.15, "isotope": "17O", "quadrupole_coupling_size_MHz": 2.64, "highest_NQR_line_MHz": 0.788}, "O4": {"Vzz_1e21_V_per_m2": -8.88, "asymmetry": 0.48, "isotope": "17O", "quadrupole_coupling_size_MHz": 5.49, "highest_NQR_line_MHz": 1.58}, "O5": {"Vzz_1e21_V_per_m2": 1.29, "asymmetry": 0.39, "isotope": "17O", "quadrupole_coupling_size_MHz": 0.796, "highest_NQR_line_MHz": 0.232}}}, "ground_state": {"method": "r²SCAN+U", "program": "dft", "energy_above_hull_meV_per_atom": 36, "magnetic_order": "antiferromagnetic"}, "notes_on_the_results": {"notes": ["By Löwdin's projections, In1's p orbital along the axis of Vzz holds 0.36 electrons, and the two across it 0.40 each on average; In2's p orbital along the axis of Vzz holds 0.37 electrons, and the two across it 0.40 each on average. These counts move charge from anions to cations, so they compare only between sites with like neighbours, and to about 0.03 electron. In our tests an imbalance of under 0.2 electron followed the gradient poorly.", "Where the asymmetry is near 1, Vzz's sign and axis say little."]}, "run_times": {"this_property": ["r²SCAN+U single point with electric field gradients (32 atoms, 112 k-points, spin-polarised): 67 s on 16 vCPUs (AMD EPYC).", "r²SCAN+U single point (32 atoms, 112 k-points, spin-polarised): 79 s on 16 vCPUs (AMD EPYC).", "Together these used 39 vCPU-minutes."]}}